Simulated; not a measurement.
{"material": "amorphous In₇₄Si₂₆ oxide", "nominal_atomic_percent": {"In": 28.14, "O": 61.98, "Si": 9.89}, "how_its_cells_were_made": "The learned potential PET-MAD-S 1.6 cooled 6 melts of about 100 atoms (starting temperature 3400 to 4000 K) at 76 to 88 K/ps, with its pressure corrected to DFT's, to 45% of their starting temperature, and then to 300 K in a few ps. VASP, in r²SCAN+rVV10 without spin, then relaxed each glass's atoms and volume at 0 K. Springs kept the hot anions from pairing. So fast a quench leaves more disorder than a real glass has, and the composition may really crystallise or unmix.", "cell": "Number 3 of 6. One cell's values scatter about the glass's.", "atoms_in_the_cell": {"In": 28, "O": 62, "Si": 10}, "structure": {"method": "A learned potential's quench, last relaxed in r²SCAN+rVV10 by our DFT code.", "cubic_cell_side_angstrom": 10.871, "positions_angstrom": {"In": [[10.85, 8.54, 0.7], [5.4, 4.25, 2.85], [7.47, 10.64, 7.93], [7.83, 6.82, 1.03], [5.19, 5.14, 10.32], [9.83, 1.1, 6.15], [10.3, 5.6, 10.03], [10.4, 8.82, 8.29], [7.84, 6.81, 8.49], [2.75, 9.94, 2.98], [5.11, 5.05, 7.0], [10.39, 1.32, 2.12], [2.66, 7.06, 9.66], [5.78, 8.81, 9.9], [3.0, 7.16, 5.05], [5.67, 8.64, 2.71], [2.41, 10.37, 10.26], [10.73, 5.31, 2.42], [1.46, 4.26, 7.83], [6.92, 6.67, 4.91], [6.04, 2.21, 5.72], [2.62, 6.51, 2.04], [8.32, 3.81, 7.47], [10.14, 1.39, 9.33], [7.98, 3.36, 0.84], [7.91, 10.77, 0.43], [4.88, 1.4, 8.73], [10.47, 6.07, 5.87]], "O": [[0.07, 9.07, 4.08], [6.62, 6.82, 2.79], [3.64, 5.15, 3.55], [4.89, 6.62, 5.65], [0.47, 3.2, 1.57], [8.69, 1.71, 7.84], [4.8, 10.61, 2.74], [9.26, 10.32, 9.19], [2.24, 1.11, 5.69], [8.31, 2.72, 5.45], [9.67, 7.53, 2.26], [3.83, 0.96, 10.74], [9.66, 7.1, 7.56], [6.39, 0.07, 9.73], [9.32, 7.53, 10.35], [3.71, 8.0, 3.09], [6.39, 8.82, 4.8], [8.99, 1.77, 0.15], [9.78, 4.7, 4.22], [0.16, 10.0, 6.57], [7.26, 5.68, 6.76], [0.87, 6.41, 0.76], [3.77, 8.81, 9.78], [0.54, 1.55, 7.6], [0.93, 1.23, 10.73], [7.13, 4.54, 4.08], [1.82, 0.91, 2.96], [9.04, 7.32, 4.82], [2.58, 3.35, 10.69], [6.91, 8.64, 8.15], [1.13, 6.0, 8.82], [2.91, 0.26, 8.23], [9.18, 5.11, 1.03], [2.32, 5.19, 5.95], [4.06, 5.68, 8.64], [10.41, 4.3, 6.94], [6.45, 4.66, 1.09], [6.5, 6.78, 10.17], [6.83, 8.96, 0.93], [10.77, 1.53, 4.37], [1.89, 9.32, 1.23], [1.25, 6.37, 3.61], [2.86, 2.75, 7.74], [6.86, 0.46, 4.17], [1.05, 8.81, 9.66], [5.08, 3.04, 10.09], [0.18, 3.52, 9.75], [2.44, 9.36, 5.01], [1.09, 7.58, 6.12], [6.2, 3.3, 7.52], [8.75, 2.75, 2.78], [4.36, 3.65, 5.55], [8.43, 4.83, 9.28], [1.95, 3.24, 4.23], [4.18, 2.96, 1.76], [3.79, 6.3, 0.44], [9.83, 10.36, 1.32], [8.38, 10.37, 6.02], [6.72, 1.25, 1.58], [8.47, 9.53, 3.49], [5.45, 2.3, 3.73], [5.73, 0.63, 7.0]], "Si": [[3.05, 4.26, 4.82], [7.5, 9.97, 4.72], [8.52, 3.67, 4.11], [1.08, 2.86, 0.09], [3.93, 2.52, 0.29], [5.89, 0.97, 2.91], [1.54, 1.69, 4.34], [2.14, 1.35, 7.32], [0.91, 9.08, 5.48], [9.55, 8.33, 3.66]]}}, "density": {"method": "The volume that VASP's r²SCAN+rVV10 gave after the learned potential's quench.", "known_error": "It was 4% from the measured density (root mean square) in 45 oxide glasses and dense films.", "g_per_cm3": 5.8}, "thermal_conductivity": {"method": "Calculated by the harmonic theory of Allen and Feldman, in r²SCAN+rVV10 without spin, by our plane-wave PAW DFT code. That relaxed the cell's atoms again at its volume, to 0.003 eV/Å, and found its force constants by perturbation theory, at 500 eV and Γ. They were interpolated to 4×4×4 wavevectors, with the long-ranged forces of the Born charges. A mode's diffusivity sums its couplings to the others by the heat flux, and we gave that sum's delta function a Gaussian's standard deviation of 1.1 meV, which is four spacings of the lower half of the modes. The modes have Bose–Einstein statistics, and the structure is frozen at every temperature. Anharmonicity, the long free paths of sound waves, any electrons' heat and a film's interfaces are left out.", "known_error": "It usually reads low, and it failed its check on films. For about 55 bulk oxide glasses at room temperature, it gave a median 0.8 of the measured value, and 0.65 to 1.1 for eight in ten. About a quarter of those were measured as diffusivities, which we multiplied by our own heat capacities. For 19 oxide and nitride films the median was 0.8 too, but that range was 0.5 to 1.6, and it predicted the changes between one laboratory's films no better than assuming none. In–Zn and In–Ga–Zn oxides read 0.45 to 0.75, and no oxide of Hf or Zr could be checked. Other temperatures are nearly unchecked, and the cold values can be much lower still, as Si₃N₄'s was at 100 K.", "at_300_k_w_per_m_k": 0.692, "along_x_y_and_z_at_300_k_w_per_m_k": [0.691, 0.699, 0.685], "by_temperature_w_per_m_k": {"100 K": 0.396, "150 K": 0.517, "200 K": 0.598, "250 K": 0.653, "300 K": 0.692, "400 K": 0.739, "500 K": 0.766, "600 K": 0.782}}, "dielectric_response": {"method": "Perturbation theory in r²SCAN+rVV10 by our DFT code, on a shifted 2×2×2 mesh, with the ions' part from the harmonic modes at Γ. One soft mode can dominate that part in a cell.", "known_error": "These weren't themselves checked against measurements. In 356 oxide cells both constants were a median 2% above those of a method in VASP, whose static constant erred by about 25% against measured oxides. That one was 1.6 to 1.8 times too high for five of nine films with much La or Zr, and only 0.4 to 0.6 of the four highest measured constants, those of Nb₂O₅, SrTa₂O₆, LaLuO₃ and a bismuth borate.", "electronic_dielectric_constant": 3.8, "static_dielectric_constant": 13.0, "mean_born_charges_e": {"In": 3.25, "O": -1.99, "Si": 3.26}}, "run_times": ["r²SCAN+rVV10 relaxation, perturbation theory with a field and Allen–Feldman sums in our DFT code (100 atoms): 772 s on 16 vCPUs (AMD EPYC)."]}